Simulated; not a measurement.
{"formula": "SrZnSbF", "space_group": "P4/nmm", "property": "electric field gradients and quadrupole couplings", "method": {"name": "r²SCAN", "program": "dft", "known_error": "In our tests on 74 crystals, 83 quadrupole couplings of various elements lay typically 10% from the measured ones, and within 25% four times in five, though small ones can be far off."}, "notes": ["The gradients are for atoms at rest. Vzz is the tensor's principal value of largest size. A coupling is the size of eQVzz/h, for the isotope's tabulated quadrupole moment Q (Stone, IAEA, INDC(NDS)-0833, 2021).", "Spin–orbit coupling is left out, which can move the gradients at and beside Sb. In our tests it moved some heavy elements' by next to nothing, and Bi's in Bi₂Se₃ by over half.", "The remaining notes are on the crystal's structure and ground state.", "With spin–orbit coupling a gap in r²SCAN is usually too narrow, so it needn't be nearer the real one than the gap without."], "caution": "The crystal's structure or ground state is in some doubt; see the notes after the results.", "structure": {"origin_choice": 2, "cell": {"a": 4.295, "c": 9.472}, "sites": [["Sr", "2c", 0.25, 0.25, 0.3619], ["Zn", "2a", 0.75, 0.25, 0], ["Sb", "2c", 0.25, 0.25, 0.8228], ["F", "2b", 0.75, 0.25, 0.5]], "relaxed_in": "r²SCAN", "starting_structure": "a calculated one from the Materials Project"}, "values": {"sites": {"Sr": {"Vzz_1e21_V_per_m2": 3.24, "asymmetry": 0.0, "isotope": "87Sr", "quadrupole_coupling_size_MHz": 23.9, "highest_NQR_line_MHz": 3.98}, "Zn": {"Vzz_1e21_V_per_m2": -1.3, "asymmetry": 0.0, "isotope": "67Zn", "quadrupole_coupling_size_MHz": 3.83, "highest_NQR_line_MHz": 1.15}, "Sb": {"Vzz_1e21_V_per_m2": 0.68, "asymmetry": 0.0, "Vzz_axis": "along c", "isotope": "121Sb", "quadrupole_coupling_size_MHz": 8.96, "highest_NQR_line_MHz": 2.69}, "F": {"Vzz_1e21_V_per_m2": -0.48, "asymmetry": 0.0}}}, "ground_state": {"method": "r²SCAN", "program": "dft", "energy_above_hull_meV_per_atom": 0, "magnetic_order": "none"}, "notes_on_the_results": {"notes": ["By Löwdin's projections, Sb's p orbital along the axis of Vzz holds 1.48 electrons, and the two across it 1.46 each on average. These counts move charge from anions to cations, so they compare only between sites with like neighbours, and to about 0.03 electron. So small an imbalance says little about the gradient.", "The remaining notes are on the crystal's structure and ground state.", "In r²SCAN, a gap as narrow as this crystal's is often half the real one, or less."]}, "run_times": {"this_property": ["r²SCAN single point with electric field gradients (8 atoms, 216 k-points): 4 s on 4 vCPUs (AMD EPYC).", "r²SCAN single point (8 atoms, 216 k-points): 5 s on 4 vCPUs (AMD EPYC).", "Together these used 36 vCPU-seconds."]}}